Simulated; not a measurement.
{"formula": "Rb2PrCl5", "space_group": "Pnma", "property": "Bader charges", "method": {"name": "r²SCAN+rVV10, with Bader's analysis of the density", "program": "our DFT code", "known_error": "In our tests on ten compounds of lanthanides with 4f in the core, our DFT code's charge on the lanthanide was 0.03 to 0.08 e higher than VASP's, and no other element's differed by more."}, "notes": ["A Bader charge is not an oxidation state: in a salt it's usually smaller, and in an alloy it also counts how the atoms share the space.", "Our own script averages the atoms' charges, and gives any maximum of the density on a bond between two like atoms of a non-metal or metalloid to those atoms.", "The remaining notes are on the crystal's structure and ground state.", "Pr is calculated as trivalent, with its 4f electrons held in the core, so their moment and levels are left out. Its PAW file is pslibrary's, regenerated with an added f projector that was set by agreement with VASP.", "The gap in r²SCAN+rVV10 is usually too narrow, but the 4f levels that are left out, above all Pr's and Tb's, can really lie inside a wide gap, and make the real one narrower still."], "structure": {"cell": {"a": 12.927, "b": 8.947, "c": 8.111}, "sites": [["Rb", "8d", 0.1705, 0.0076, 0.0613], ["Pr", "4c", 0.0065, 0.25, 0.5749], ["Cl", "4c", 0.0081, 0.25, 0.9198], ["Cl", "4c", 0.183, 0.25, 0.3796], ["Cl", "4c", 0.2962, 0.25, 0.8438], ["Cl", "8d", 0.0723, 0.5438, 0.6686]], "relaxed_in": "r²SCAN+rVV10", "starting_structure": "a calculated one from the Materials Project"}, "values": {"mean_charges_e": {"Rb": 0.86, "Pr": 2.17, "Cl": -0.78}, "mean_basin_volumes_Å3": {"Rb": 26.4, "Pr": 19.2, "Cl": 32.5}}, "ground_state": {"method": "r²SCAN+rVV10", "program": "our DFT code", "energy_above_hull_meV_per_atom": 0, "magnetic_order_without_4f_moments": "none"}, "run_times": {"this_property": ["Our DFT code, r²SCAN+rVV10 single point with Bader charges (32 atoms, 54 k-points): 40 s on 16 vCPUs (AMD EPYC)."]}}